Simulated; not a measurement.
{"formula": "C10H14ClMnN5O5", "space_group": "P-1", "property": "relaxed structure and formation energy", "method": {"name": "r²SCAN+rVV10", "program": "dft", "known_error": "On molecular and organic crystals with hydrogen in our tests, none with a Hubbard U, it put 14 formation energies 0.1 eV per atom below their measured enthalpies, and made volumes 5% too small, on average. Its competing phases and elements may have used one too. Put on one zero, their energies agreed within 0.13 meV per atom in nine of ten, but about one magnetic run in fifty ended in another state."}, "notes": ["The hull is built from a list of measured and predicted phases of these elements, in the same method. Most of those were relaxed by a learned potential and then loosely by DFT, which in a few left the potential's cell as it was.", "In our tests the cohesive energies of 22 transition metals missed by 0.4 eV per atom on average, and a compound carries its elements' errors in proportion.", "The formation energy leaves out zero-point energy, which matters with so much hydrogen.", "An organic compound can lie far above the hull and still keep, since its bonds change only over high barriers.", "The groups are judged by their atoms' distances, and leave out bonds to metals.", "A label such as C1 counts that element's sites, in the structure's order.", "Our list of phases has no other structure of this formula, so none was compared.", "r²SCAN makes azides too stable beside N₂. In our tests without dispersion, 11 metal azides all came out below their measured formation enthalpies (Gray and Waddington, 1956, Proc. R. Soc. Lond. A 235, 106), by 0.5 to 1.1 eV for each N₃ group. So an azide can seem stable though the real one would release energy by giving off N₂.", "Without a U, the gap in r²SCAN+rVV10 of a compound with moments on an open d shell can be several times too narrow.", "r²SCAN+rVV10 can choose the wrong magnetic order, or give one to a crystal that really has none."], "structure": {"cell": {"a": 6.757, "b": 10.376, "c": 10.858, "alpha": 67.37, "beta": 76.31, "gamma": 83.92}, "sites": [["Mn", "2i", 0.1996, 0.2726, 0.9079], ["C", "2i", 0.2301, 0.7974, 0.3093], ["C", "2i", 0.2348, 0.9027, 0.356], ["C", "2i", 0.2413, 0.1237, 0.4656], ["C", "2i", 0.2461, 0.8718, 0.4918], ["C", "2i", 0.2499, 0.2239, 0.5181], ["C", "2i", 0.2477, 0.6272, 0.5252], ["C", "2i", 0.2522, 0.981, 0.5453], ["C", "2i", 0.2527, 0.7299, 0.5751], ["C", "2i", 0.2744, 0.9471, 0.6792], ["C", "2i", 0.2866, 0.0498, 0.7273], ["O", "2i", 0.0635, 0.587, 0.1411], ["O", "2i", 0.2351, 0.5619, 0.3473], ["O", "2i", 0.2854, 0.284, 0.6949], ["O", "2i", 0.3887, 0.6557, 0.9041], ["O", "2i", 0.3996, 0.4452, 0.8207], ["N", "1a", 0, 0, 0], ["N", "1d", 0.5, 0, 0], ["N", "2i", 0.0286, 0.8789, 0.0456], ["N", "2i", 0.2359, 0.6618, 0.3936], ["N", "2i", 0.2724, 0.1867, 0.6484], ["N", "2i", 0.4255, 0.1115, 0.9805], ["H", "2i", 0.0663, 0.4905, 0.1451], ["H", "2i", 0.1153, 0.5832, 0.2204], ["H", "2i", 0.2194, 0.8147, 0.2063], ["H", "2i", 0.2281, 1.0091, 0.2837], ["H", "2i", 0.2237, 0.161, 0.3608], ["H", "2i", 0.241, 0.3355, 0.4621], ["H", "2i", 0.2537, 0.5163, 0.5845], ["H", "2i", 0.2608, 0.6959, 0.6812], ["H", "2i", 0.2876, 0.8407, 0.7495], ["H", "2i", 0.2853, 0.6467, 0.9867], ["H", "2i", 0.3114, 0.0286, 0.8276], ["H", "2i", 0.401, 0.5185, 0.8581], ["H", "2i", 0.4681, 0.5555, 0.241], ["H", "2i", 0.5174, 0.6741, 0.9191], ["Cl", "2i", 0.1281, 0.2937, 0.1357]], "relaxed_in": "r²SCAN+rVV10", "before_relaxation": {"source": "a measured one from the Crystallography Open Database", "space_group": "P-1", "cell": {"a": 7.06, "b": 10.345, "c": 11.012, "alpha": 67.7, "beta": 77.26, "gamma": 83.61}, "sites": [["Mn", "2i", 0.2059, 0.2771, 0.9026], ["C", "2i", 0.2297, 0.7999, 0.3073], ["C", "2i", 0.2335, 0.9047, 0.3536], ["C", "2i", 0.2421, 0.1264, 0.4634], ["C", "2i", 0.2464, 0.874, 0.4862], ["C", "2i", 0.2496, 0.2251, 0.5169], ["C", "2i", 0.2506, 0.6301, 0.5167], ["C", "2i", 0.2522, 0.9832, 0.5405], ["C", "2i", 0.2526, 0.7325, 0.5664], ["C", "2i", 0.2734, 0.9488, 0.6721], ["C", "2i", 0.2851, 0.051, 0.7213], ["O", "2i", 0.031, 0.5746, 0.1572], ["O", "2i", 0.2425, 0.5643, 0.3392], ["O", "2i", 0.2845, 0.2854, 0.6912], ["O", "2i", 0.3811, 0.6639, 0.9064], ["O", "2i", 0.4103, 0.4417, 0.8248], ["N", "1a", 0, 0, 0], ["N", "1d", 0.5, 0, 0], ["N", "2i", 0.0158, 0.879, 0.0496], ["N", "2i", 0.2393, 0.665, 0.3871], ["N", "2i", 0.2699, 0.1876, 0.6455], ["N", "2i", 0.4252, 0.1082, 0.9714], ["H", "2i", 0.019, 0.489, 0.169], ["H", "2i", 0.092, 0.574, 0.215], ["H", "2i", 0.2203, 0.8226, 0.2186], ["H", "2i", 0.2275, 0.9974, 0.296], ["H", "2i", 0.2303, 0.1547, 0.3744], ["H", "2i", 0.2405, 0.3193, 0.4642], ["H", "2i", 0.2571, 0.5365, 0.572], ["H", "2i", 0.2583, 0.7071, 0.6561], ["H", "2i", 0.2799, 0.8553, 0.7274], ["H", "2i", 0.289, 0.672, 0.967], ["H", "2i", 0.3039, 0.0253, 0.8085], ["H", "2i", 0.4, 0.504, 0.858], ["H", "2i", 0.472, 0.561, 0.213], ["H", "2i", 0.485, 0.679, 0.924], ["Cl", "2i", 0.1341, 0.2893, 0.1302]]}}, "values": {"formation_energy_eV_per_atom": -0.34, "energy_above_hull_meV_per_atom": 310, "cohesive_energy_eV_per_atom": 4.58, "band_gap_eV": 1.29, "gap_is_direct": true, "least_direct_gap_eV": 1.29, "density_g_per_cm3": 1.82, "volume_Å3_per_atom": 9.48, "magnetic_order": "antiferromagnetic", "kind_of_order_is_decided_in_this_method": true, "net_moment_μB_per_formula_unit": 0.0, "covalent_groups_of_non_metals_per_formula_unit": {"C10H8N2O2": 1, "H2O": 3, "N3": 1}, "dimensions_of_bonding": 1, "is_polar": false, "nearest_neighbours_Å": {"O–H": 0.97, "C–H": 1.08, "N–N": 1.17, "O–N": 1.31, "C–C": 1.37, "H–Cl": 2.08, "Mn–O": 2.13}, "neighbours": {"Mn": "3 O (1 at 2.13 and 2 at 2.21 Å), 2 N at 2.15 and 2.18 Å and 1 Cl at 2.50 Å [MnO₃N₂Cl octahedron, angles 80 to 98°]", "C1, C5, C6 and C10": "1 H at 1.08 Å, 1 N at 1.35 to 1.36 Å and 1 C at 1.37 to 1.38 Å (N–C–C 120 to 121°)", "C2, C3, C8 and C9": "1 H at 1.08 to 1.09 Å and 2 C at 1.37 to 1.40 Å (C–C–C 121°)", "C4 and C7": "3 C at 1.40 to 1.47 Å", "O1 and O5": "2 H at 0.98 to 0.99 Å (107 to 109° apart) and 1 Mn at 2.13 to 2.21 Å", "O2": "1 N at 1.32 Å", "O3": "1 N at 1.31 Å and 1 Mn at 2.21 Å (N–O–Mn 128°)", "O4": "2 H at 0.97 and 0.98 Å (107° apart)", "N1 and N2": "2 N at 1.17 Å (180° apart)", "N3 and N6": "1 N at 1.17 Å and 1 Mn at 2.15 to 2.18 Å (N–N–Mn 124 to 153°)", "N4 and N5": "1 O at 1.31 to 1.32 Å and 2 C at 1.35 to 1.36 Å", "H1": "1 O at 0.98 Å, facing 1 Cl at 2.08 Å (O–H···Cl 169°)", "H2, H12 and H13": "1 O at 0.98 to 0.99 Å, facing 1 O at 1.67 to 1.73 Å (O–H···O 171 to 178°)", "H3, H4, H5, H6, H7, H8, H9 and H11": "1 C at 1.08 to 1.09 Å", "H10": "1 O at 0.98 Å, facing 1 O at 1.91 Å (O–H···O 165°)", "H14": "1 O at 0.97 Å, facing 1 Cl at 2.36 Å (O–H···Cl 155°)", "Cl": "1 H at 2.08 Å (bonded to another atom) and 1 Mn at 2.50 Å"}, "lowest_mixture_of_other_formulas": [{"formula": "NH4CH2O2N", "space_group": "Ibam", "share_of_atoms": 0.509, "formation_energy_eV_per_atom": -0.731, "structure_is_from": "the Materials Project"}, {"formula": "C", "share_of_atoms": 0.226}, {"formula": "NH4Cl", "space_group": "P-43m", "share_of_atoms": 0.167, "formation_energy_eV_per_atom": -0.706, "structure_is_from": "the Materials Project"}, {"formula": "Mn3O4", "space_group": "I4_1/amd", "share_of_atoms": 0.052, "formation_energy_eV_per_atom": -2.125}, {"formula": "MnCO3", "space_group": "R-3c", "share_of_atoms": 0.028, "formation_energy_eV_per_atom": -1.782, "structure_is_from": "the Materials Project"}, {"formula": "N2", "space_group": "P4_2/mnm", "share_of_atoms": 0.018, "formation_energy_eV_per_atom": -0.047, "structure_is_from": "the Materials Project"}], "energy_above_that_mixture_meV_per_atom": 310}, "measured": ["Measured at an unlisted temperature: a = 7.060 Å, b = 10.345 Å, c = 11.012 Å, α = 67.70°, β = 77.26° and γ = 83.61° (Inorganic Chemistry, 2005; COD 4300841). The relaxed volume is 5.9% smaller. In the measured cell, the relaxed fractional coordinates put every atom but H within 0.27 Å of its measured place, and every H within 0.38 Å. A measured place of H is often rough, above all where it was found with X-rays, which hardly see H and put it too near the atom that it is bonded to. One N atom's 2 nearest N in the measured crystal lie at a mean of 1.14 Å, and in the relaxed one the same atoms lie at a mean of 1.17 Å. Either the calculation or the measurement may be at fault, since published coordinates are often much less sure than the cell."], "notes_on_the_results": {"notes": ["DFT reaches this structure both by itself and after a learned potential has taken the relaxation's first steps. No distortion of lower symmetry was looked for, except any that an order of spins or orbitals brings, so the crystal may be unstable against one.", "Its volume ends 6% smaller than in the measured structure from which it began. The calculation leaves out thermal and zero-point expansion.", "The strongest bonds, judged by their lengths, form chains and separate H₂O groups, and the shortest contact between those is O–H at 1.67 Å. Between atoms other than H it is O–O at 2.66 Å.", "The formation energy is relative to antiferromagnetic δ-Mn (lower in r²SCAN+rVV10 than its usual form), graphite, O₂ molecules, N₂ molecules, H₂ molecules and Cl₂ molecules.", "The band gap is direct, at Γ. The valence bands are as high at the zone-boundary point k = (0, 0.5, 0), to within 0.01 eV. The conduction bands are as low at a point near k = (0.22, 0, 0.08), to within 0.01 eV. Here k is in the reciprocal axes of the conventional cell."]}, "run_times": {"relaxation_and_ground_state": ["The learned potential PET-OMat, first guess at the structure, which DFT may not use (72 atoms): 54 s on 4 vCPUs (AMD EPYC).", "r²SCAN+rVV10 single point, 25 runs (spin-polarised): from 19 s (72 atoms, 12 k-points) to 1.9 min (72 atoms, 96 k-points) on 16 vCPUs (AMD EPYC), summing to 21 min.", "r²SCAN+rVV10 relaxation, 7 runs (72 atoms, spin-polarised): from 19 s (18 k-points, 2 steps) to 2.7 min (36 k-points, 13 steps) on 16 vCPUs (AMD EPYC), summing to 10 min.", "r²SCAN+rVV10 single point with band energies, 2 runs (72 atoms, 72 k-points, spin-polarised): 2.5 min (bands at 30 k-points) and 3.4 min (bands at 77 k-points) on 16 vCPUs (AMD EPYC).", "Together these used 9.9 vCPU-hours."]}}